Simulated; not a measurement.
{"formula": "Sr3Sn2Bi4", "space_group": "C2/c", "property": "Mössbauer parameters", "of": {"nucleus": "119Sn"}, "method": {"name": "r²SCAN+rVV10", "program": "dft", "known_error": "In our tests its isomer shifts missed 27 measured ones by 0.12 mm/s on average, and its splittings were typically a quarter off, and too large for tin(II)."}, "notes": ["The parameters are for atoms at rest. Velocities are for the γ ray of 23.87 keV. The splitting has the sign of eQVzz, for the excited level's tabulated quadrupole moment Q of −132 mb (Stone, IAEA, INDC(NDS)-0833, 2021).", "The isomer shift is against CaSnO₃ or SnO₂, from the density at the nucleus by a straight line that is fitted to the measured shifts of 27 sites. How well it ranks similar crystals hasn't been tested.", "Spin–orbit coupling is left out, which can move the gradients at and beside Sn and Bi. In our tests it moved some heavy elements' by next to nothing, and Bi's in Bi₂Se₃ by over half.", "Where the asymmetry is near 1, the signs and Vzz's axis say little."], "structure": {"cell": {"a": 13.565, "b": 10.824, "c": 9.29, "beta": 108.29}, "sites": [["Sr", "4e", 0, 0.0676, 0.25], ["Sr", "8f", 0.1638, 0.3488, 0.6224], ["Sn", "8f", 0.1405, 0.2125, 0.9639], ["Bi", "8f", 0.107, 0.3645, 0.2174], ["Bi", "8f", 0.1725, 0.0409, 0.5902]], "relaxed_in": "r²SCAN+rVV10", "starting_structure": "a calculated one from the Alexandria database"}, "values": {"sites": {"Sn": {"isomer_shift_mm_per_s": 2.5, "quadrupole_splitting_mm_per_s": 0.98, "Vzz_1e21_V_per_m2": 10.3, "asymmetry": 0.98}}}, "ground_state": {"method": "r²SCAN+rVV10", "program": "dft", "energy_above_hull_meV_per_atom": 82, "magnetic_order": "none"}, "notes_on_the_results": {"notes": ["At Sn the asymmetry is so near 1 that the quadrupole splitting and Vzz have no sign.", "By Löwdin's projections, Sn's valence shell holds 1.56 s and 2.50 p electrons, of which the p orbital along the axis of Vzz holds 0.72 electrons, and the two across it 0.89 each on average. These counts move charge from anions to cations, so they compare only between sites with like neighbours, and to about 0.03 electron. In our tests an imbalance of under 0.2 electron followed the gradient poorly. In a few test crystals an s electron was worth about +3.6 mm/s of shift, and a p electron −0.4.", "The remaining notes are on the crystal's structure and ground state.", "Spin–orbit coupling takes the ground state's density of states at the Fermi level from 0.11 to 0.09 per eV per atom."]}, "run_times": {"this_property": ["r²SCAN+rVV10 single point with electric field gradients, 2 runs (18 atoms): 47 s (144 k-points) and 57 s (288 k-points) on 16 vCPUs (Intel Xeon).", "r²SCAN+rVV10 single point (18 atoms, 144 k-points): 51 s on 16 vCPUs (Intel Xeon).", "Together these used 41 vCPU-minutes."]}}